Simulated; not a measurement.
{"formula": "La6Au2PN", "space_group": "P2_1/c", "property": "Mössbauer parameters", "of": {"nucleus": "197Au"}, "method": {"name": "r²SCAN+rVV10", "program": "dft", "known_error": "Those of linear gold(I) were 11 to 38% too small, and those of square-planar gold(III) up to 1.9 mm/s off, most of all where the measured one is near zero."}, "notes": ["Spin–orbit coupling is left out, which can move the gradients at and beside Au. In our tests it moved some heavy elements' by next to nothing, and Bi's in Bi₂Se₃ by over half.", "Where the asymmetry is near 1, the signs and Vzz's axis say little.", "The line was fitted to shifts from −1.47 to +2.45 mm/s, so one outside that range may be further off."], "structure": {"cell": {"a": 7.02, "b": 7.584, "c": 12.605, "beta": 123.34}, "sites": [["La", "4e", 0.1378, 0.038, 0.2615], ["La", "4e", 0.2595, 0.6764, 0.0575], ["La", "4e", 0.394, 0.2073, 0.0625], ["Au", "4e", 0.2986, 0.0878, 0.7551], ["P", "2a", 0, 0, 0], ["N", "2d", 0.5, 0, 0.5]], "relaxed_in": "r²SCAN+rVV10", "starting_structure": "a calculated one from the Alexandria database"}, "values": {"sites": {"Au": {"isomer_shift_mm_per_s": null, "quadrupole_splitting_mm_per_s": 1.76, "Vzz_1e21_V_per_m2": 14.6, "asymmetry": 0.93, "Vzz_axis": "at 23° to its shortest bond (to La)"}}}, "ground_state": {"method": "r²SCAN+rVV10", "program": "dft", "energy_above_hull_meV_per_atom": 56, "magnetic_order": "none"}, "notes_on_the_results": {"notes": ["The parameters are for atoms at rest. Velocities are for the γ ray of 77.3 keV. The splitting has the sign of eQVzz, for the ground level's tabulated quadrupole moment Q of +547 mb (Stone, IAEA, INDC(NDS)-0833, 2021).", "At Au the isomer shift comes out as +7.19 mm/s.", "By Löwdin's projections in the DFT code, Au's d orbitals hold 9.52 electrons, and dxy + dx²−y² − (dxz + dyz)/2 − dz² is +0.02, with z along the axis of Vzz. These counts move charge from anions to cations, so they compare only between sites with like neighbours, and to about 0.03 electron. A positive imbalance makes Vzz more positive, but uneven p orbitals, which aren't counted, often outweigh it.", "The isomer shift is against a source in Pt, from the density at the nucleus by a straight line that is fitted to the measured shifts of 12 sites. It misses those by nearly a fifth of their range, so the shift isn't given as a value."]}, "run_times": {"this_property": ["r²SCAN+rVV10 single point with electric field gradients (20 atoms, 336 k-points): 2.3 min on 16 vCPUs (Intel Xeon).", "r²SCAN+rVV10 single point with electric field gradients on a coarser k-mesh as a check (20 atoms, 168 k-points): 1.9 min on 4 vCPUs (Intel Xeon).", "r²SCAN+rVV10 single point (20 atoms, 168 k-points): 75 s on 16 vCPUs (Intel Xeon).", "Together these used 65 vCPU-minutes."]}}